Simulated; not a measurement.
{"film": "amorphous CaMgSi₂O₆", "guest": "Na", "charge": "0", "method": "Plane-wave PAW DFT in our DFT code, at Γ, in fixed periodic cells with one added atom of the guest. Many starts were proposed by a learned potential, and r²SCAN found every structure here, with a cutoff of 330 eV, coarse grids and a held total spin. Energies are single points at those structures, with a free spin and the program's search for lower electronic states, in r²SCAN, r²SCAN+rVV10 and PBEsol at 570 eV, and in HSE06 and DD-PBE0 at 510 eV. (The cutoffs are smooth, and the program's warnings quote their upper ends, 10% higher.) Another method may prefer another site, spin or path than r²SCAN's. DD-PBE0 is PBE0 with 1/ε∞ of exact exchange, here 0.38. A full shell with a wide gap was tested for a magnetic state only in r²SCAN. There is no spin–orbit coupling, and no thermal or zero-point term. A cell's highest filled and lowest empty Kohn–Sham levels are given where they lie at the guest, shifted for its images, which can put them outside the gap.", "cells": "The film is modelled by 6 periodic cells, with no surface, which were chosen from 8 for a low energy, a wide gap and few dangling bonds. First the learned potential PET-MAD-S 1.6 quenched them from the melt at a median rate of about 70 K/ps, with springs to keep hot anions from pairing. r²SCAN, in an earlier build of our DFT code, then aged each by keeping whichever of over 100 local disturbances lowered it, and r²SCAN+rVV10 relaxed it to zero stress. This record uses 2 of them.", "check_against_measurements": "This film and charge haven't been checked. In the method's main check, which it missed, singly charged ions' barriers in SiO₂ and As₂Se₃ were about a quarter too low. Six looser comparisons were from 56% too low to 31% too high, and four disputed or doubtful measurements were missed by factors of 2 to 9.", "known_errors": "Cells' barriers scatter by a median 21% of their mean. A missed chain leaves a barrier too high, and a missed site too low. Searched twice as hard from another seed, 11 barriers under 2.8 eV moved by a mean of 7% (37% at worst). Higher ones are usually too high: 11 moved by a mean of 12% (39% at worst), mostly downwards. The RPA, at r²SCAN's structures, differed from 113 full shells' barriers by a mean of 4%, and VASP's r²SCAN from 14 barriers by 1%. In cells four times as large, 9 barriers at charge +1 moved by a mean of 1.4%, and 3 other saddles weren't found again. Real films have rarer and deeper traps, and other defects, than a few small cells do.", "film_alone": {"atoms_in_a_cell": {"Ca": 11, "Mg": 11, "O": 66, "Si": 22}, "density_g_per_cm3": 2.88, "r²SCAN_permittivity_at_Γ_as_a_median_of_three_cells": {"static": 7.91, "optical": 2.63}, "gap_at_Γ_eV": {"r²SCAN": 4.8, "r²SCAN+rVV10": 4.7, "PBEsol": 4.13, "HSE06": 5.9, "DD-PBE0": 7.95}}, "definitions": "A cell's barrier is the highest top on the lowest chain of hops found that takes the guest from its lowest site to a site at least 10 Å away, and counts from the lowest site. The search, in r²SCAN, pulled the guest from the low sites in many directions, ran elastic bands between some of them, converged the saddles that mattered, and relaxed to both sides of each. The other methods were run only at the first site and r²SCAN's one or two highest tops, so they can miss their own highest. It's that atom's own barrier, with no field and no other defect. The charge is the whole cell's, and the barrier has no correction for its images. The film's strain energy is that of its atoms as they stand, with the guest taken away, over the untouched film. Its lasting change compares the last site with the first, each emptied and relaxed. Two of the film's atoms count as bonded up to 0.33 Å over their covalent radii's sum, unless both are Si, Ge, B or P and they share two or more N, O or C neighbours. A bond is listed as broken or made only if their distance also changes by over 0.5 Å, and a metal's contacts with metals, Si or Ge aren't listed.", "mean_barrier_eV": {"PBEsol": 2.02, "DD-PBE0": 2.12}, "methods_spread_percent_of_r²SCAN's": 7, "methods_agree_on_the_cells'_order": true, "rates": {"about": "log₁₀ of the rate a second of such a move, from each method's mean barrier, with an assumed prefactor of 10¹³ a second, no field, and the film and the charge unchanged. An error of 0.2 eV is 1.5 powers of ten at 400 °C.", "100 °C": {"r²SCAN": -16.3, "r²SCAN+rVV10": -16.3, "PBEsol": -14.3, "HSE06": -15.9, "DD-PBE0": -15.6, "r²SCAN's_slowest_and_fastest_cells": [-16.7, -16.0]}, "400 °C": {"r²SCAN": -3.2, "r²SCAN+rVV10": -3.2, "PBEsol": -2.1, "HSE06": -3.0, "DD-PBE0": -2.9, "r²SCAN's_slowest_and_fastest_cells": [-3.5, -3.1]}}, "by_cell": {"cell 1": {"search": "220 pulls and 7 bands met 67 sites and 20 converged saddles, in 7,494 force calls, of which the last 3,910 gained little or nothing.", "barrier_eV": {"r²SCAN+rVV10": 2.21, "PBEsol": 2.06, "HSE06": 2.16, "DD-PBE0": 2.1}, "r²SCAN": {"lowest_site": {"film's_bonds_changed": {"broken": {"Ca–O": 2, "Mg–O": 1}, "made": {"Ca–O": 2}}, "neighbours_Å": "O 2.30, O 2.31, O 2.35, O 2.64, O 2.87", "guest's_Bader_charge_e": 0.89, "cell's_moment_μB": 1.0, "guest's_Hirshfeld_moment_μB": 0.01, "film's_strain_energy_eV": 0.63}, "highest_top": {"distance_from_the_lowest_site_Å": 9.3, "film's_bonds_changed_since_then": {"broken": {"Ca–O": 6, "Mg–O": 2}, "made": {"Ca–O": 3, "Mg–O": 2}}, "neighbours_Å": "O 2.23, O 2.25, O 2.48, O 2.55, O 2.63, Ca 2.74, Ca 3.12", "guest's_Bader_charge_e": 0.83, "cell's_moment_μB": 1.0, "guest's_Hirshfeld_moment_μB": 0.08, "film's_strain_energy_eV": 1.65, "atoms_within_3.6_Å_of_the_guest_xyz": "O 2.21 0.29 0.21; O 0.39 -0.38 -2.18; O 1.12 -1.89 1.15; O -2.45 0.69 -0.03; O -0.47 2.06 -1.56; Ca -2.20 -1.63 -0.14; Si 0.46 1.17 -2.51; Si 2.54 -1.28 0.67; O 1.21 1.76 2.13; Si 2.33 1.77 0.89; Ca -0.42 3.05 0.55; O 1.80 3.00 0.04"}, "hops": [{"top_eV": 1.83, "neighbours_at_the_top_Å": "O 2.08, O 2.12, O 2.29, Ca 2.67, O 2.72", "next_site_eV": 0.31, "neighbours_there_Å": "O 2.34, O 2.37, O 2.43, O 2.48, O 2.51, O 2.83", "guest_moves_Å": 4.4, "film's_largest_move_Å": 2.1, "lesser_sites_passed": 2}, {"top_eV": 1.39, "neighbours_at_the_top_Å": "O 2.13, O 2.28, O 2.33, O 2.42, O 2.42, Si 2.45", "next_site_eV": 0.71, "neighbours_there_Å": "O 2.21, O 2.24, O 2.36, O 2.39, O 2.41, O 2.54, Si 2.65, O 2.74", "guest_moves_Å": 4.5, "film's_largest_move_Å": 1.4, "lesser_sites_passed": 1}, {"neighbours_at_the_top_Å": "O 2.23, O 2.25, O 2.48, O 2.55, O 2.63, Ca 2.74, Ca 3.12", "next_site_eV": 1.25, "neighbours_there_Å": "O 2.23, O 2.29, O 2.31, O 2.36, O 2.86, Ca 3.03", "guest_moves_Å": 5.8, "film's_largest_move_Å": 1.0, "lesser_sites_passed": 5}], "film's_bonds_changed_at_the_end": {"broken": {"Ca–O": 2, "Mg–O": 1}, "made": {"Ca–O": 1, "Mg–O": 2}}, "lasting_change_in_the_film_eV": -0.05}}, "cell 2": {"search": "194 pulls and 7 bands met 66 sites and 22 converged saddles, in 6,217 force calls, of which the last 3,866 gained little or nothing.", "barrier_eV": {"PBEsol": 1.98, "HSE06": 2.13}, "r²SCAN": {"lowest_site": {"film's_bonds_changed": {"broken": {"Ca–O": 5, "Mg–O": 2, "Si–O": 2}, "made": {"Ca–O": 3, "Mg–O": 3}}, "neighbours_Å": "O 2.21, O 2.29, O 2.33, O 2.35, O 2.44, O 2.61", "guest's_Bader_charge_e": 0.87, "cell's_moment_μB": 1.0, "film's_strain_energy_eV": 4.68, "atoms_within_3.6_Å_of_the_guest_xyz": "O -2.05 0.20 -0.80; O 1.81 1.08 0.89; O 0.31 -2.23 0.59; O 0.83 1.04 -1.94; O -1.17 2.00 0.77; O -0.17 -1.34 -2.23; Si 1.21 -0.53 -2.45; Si -2.50 1.54 -0.11; O 2.41 -0.99 -1.52; Ca 0.80 0.59 2.93; Mg 2.47 1.87 -0.85; Mg -0.25 -3.00 -1.17; Si -0.29 -2.53 2.05; Mg -1.97 -0.43 -2.60; Si -0.14 2.05 -2.85"}, "highest_top": {"distance_from_the_lowest_site_Å": 7.0, "film's_bonds_changed_since_then": {"broken": {"Ca–O": 2}, "made": {"Ca–O": 4, "Mg–O": 1}}, "neighbours_Å": "O 2.05, O 2.06, O 2.38, Mg 2.59, O 2.75, O 2.80, O 2.89", "guest's_Bader_charge_e": 0.87, "cell's_moment_μB": 1.0, "film's_strain_energy_eV": 5.49, "atoms_within_3.6_Å_of_the_guest_xyz": "O 0.04 0.94 -1.82; O 0.33 -1.46 1.42; O -0.92 2.05 0.80; Mg -1.62 1.73 -1.04; O 2.53 -1.06 -0.07; Si 0.33 -0.41 2.72; O 1.24 0.87 2.36; Si 1.62 -2.19 0.64; O -2.83 0.25 -0.53; O -1.23 0.24 2.74; Ca 1.30 2.72 0.70; Si 0.40 0.28 -3.23; Si -1.49 1.83 2.29; O 1.10 -3.30 -0.39; O -0.01 -1.31 -3.30"}, "hops": [{"top_eV": 0.99, "neighbours_at_the_top_Å": "O 2.11, O 2.13, O 2.24, O 2.44, O 2.44, O 2.55, Mg 2.60, O 2.68", "next_site_eV": 0.76, "neighbours_there_Å": "O 2.20, O 2.24, O 2.25, O 2.31, O 2.44, O 2.53, Mg 2.62", "guest_moves_Å": 2.8, "film's_largest_move_Å": 0.8}, {"top_eV": 1.62, "neighbours_at_the_top_Å": "O 2.10, O 2.20, O 2.23, O 2.26, Ca 2.65", "next_site_eV": 1.22, "neighbours_there_Å": "O 2.23, O 2.28, O 2.38, O 2.44, O 2.59, O 2.68, Ca 2.72, Mg 2.82", "guest_moves_Å": 3.3, "film's_largest_move_Å": 0.5}, {"neighbours_at_the_top_Å": "O 2.05, O 2.06, O 2.38, Mg 2.59, O 2.75, O 2.80, O 2.89", "next_site_eV": 0.98, "neighbours_there_Å": "O 2.29, O 2.29, O 2.40, O 2.45, O 2.46, Ca 2.91, Ca 2.99", "guest_moves_Å": 3.9, "film's_largest_move_Å": 1.4}, {"top_eV": 1.42, "neighbours_at_the_top_Å": "O 2.21, O 2.23, O 2.30, O 2.76, Ca 2.79, O 2.81, Ca 2.84", "next_site_eV": 0.95, "neighbours_there_Å": "O 2.25, O 2.26, O 2.29, O 2.31, O 2.40", "guest_moves_Å": 2.9, "film's_largest_move_Å": 1.6}], "film's_bonds_changed_at_the_end": {"made": {"Ca–O": 1}}, "lasting_change_in_the_film_eV": 0.0}}}, "doubts": ["Some of these results are doubtful; see the notes after them."], "notes_on_the_results": {"doubts": ["At the lowest site in cell 1, in r²SCAN, r²SCAN+rVV10, PBEsol, HSE06 and DD-PBE0, an electron lies in the film, away from the guest.", "At the lowest site in cell 1, the program questions the state or energy in HSE06 and DD-PBE0 (gap_may_close).", "At the lowest site in cell 2, in r²SCAN, r²SCAN+rVV10, PBEsol, HSE06 and DD-PBE0, much of the spin lies in the film, away from the guest.", "At the highest top in cell 2, in r²SCAN, r²SCAN+rVV10, PBEsol, HSE06 and DD-PBE0, much of the spin lies in the film, away from the guest."]}, "run_times": ["further relaxations at one charge, in r²SCAN at the searches' cutoff, in our DFT code, 2 runs (111 atoms): 1,370 to 1,395 s each on 16 vCPUs (AMD EPYC 9755).", "a stretch of the search for hops, in r²SCAN at the searches' cutoff, in our DFT code, 2 runs (111 atoms): 7,531 to 7,652 s each on 16 vCPUs (Intel Xeon).", "a stretch of the search for hops, in r²SCAN at the searches' cutoff, in our DFT code, 2 runs (111 atoms): 832 to 920 s each on one H100.", "single points in r²SCAN, with the search for lower states, in our DFT code, 7 runs (110 to 111 atoms): 58 to 1,916 s each on 8 vCPUs (AMD EPYC, Intel Xeon).", "single points in r²SCAN, then r²SCAN+rVV10, then PBEsol, with the search for lower states, in our DFT code, 4 runs (111 atoms): 231 to 885 s each on 8 vCPUs (AMD EPYC, Intel Xeon).", "single points in HSE06, then DD-PBE0, with the search for lower states, in our DFT code, 4 runs (111 atoms): 24 to 39 s each on one H100.", "relaxations of the film with the guest taken out, in r²SCAN at the searches' cutoff, in our DFT code, 2 runs (110 atoms): 121 to 170 s each on 4 vCPUs (AMD EPYC).", "bands that could complete a lower chain, in r²SCAN at the searches' cutoff, in our DFT code (111 atoms): 40 s on one H100."]}